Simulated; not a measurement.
{"formula": "Cu2HgGeS4", "space_group": "Pmn2_1", "property": "point defect", "of": {"defect": "Cr on Cu's site"}, "method": {"name": "r²SCAN supercell at one k-point, searched from several starting structures in PBEsol, corrected for its size, and set against HSE06's band edges", "program": "VASP 6.6.1, with our DFT code for the band edges and the permittivity, and pydefect 0.10.1 for the correction", "known_error": "Twenty-nine levels of Ti to Cu, nearly all in tetrahedral semiconductors, were 0.2 eV from measured ones on average, but both in gaps of over 3.5 eV were 0.8 too high; formation energies were 0.5 eV off for Schottky and Frenkel pairs, nearly all in halides, and a like calculation of neutral oxygen vacancies was 0.8 eV off."}, "notes": ["Charges from +3 to −3 were calculated, in a supercell of 64 atoms whose images lie 11.9 Å apart. There, at one mean-value k-point, away from Γ, VASP relaxed 42 defect structures with PBEsol, and then, with r²SCAN, the best at each charge that the defect held. A relaxation stops, often at its first step in the second functional, once it is predicted to gain under 4 meV more in the first or 8 meV in the second, and that gain is counted. One that runs out of steps may have up to 50 meV left. The size correction (after Kumagai and Oba) uses a static permittivity of 11.6 to 15.2 by axis, from our DFT code's perturbation theory with r²SCAN. That functional gives this crystal a direct gap of only 0.36 eV, so the permittivity is a rough one, from a coarse k-mesh that avoids the points of high symmetry.", "Where Cr has a partly filled d or f shell, its levels are less sure, since r²SCAN misplaces such a shell.", "The remaining notes are on the crystal's structure and ground state.", "r²SCAN puts Cu's and Ag's filled d levels too high, so such a compound's gap is typically 0.6 to 1.1 eV too narrow, and can close."], "caution": "Some of these results are doubtful; see the notes after them.", "values": {"host_band_gap_eV": 1.19, "stable_charges": [1, 0], "transition_levels": [{"charges": "+1/0", "above_valence_band_eV": 0.94, "below_conduction_band_eV": 0.25}], "formation_energy_with_fermi_level_at_valence_band_top_eV": {"+3": 1.87, "+2": 1.21, "+1": 0.9, "0": 1.84}, "formation_energy_with_fermi_level_in_mid_gap_eV": 1.5, "growth_for_these_energies": {"favours_the_defect": "most", "chemical_potentials_from_elements_at_0_K_eV": {"Cr": -2.02, "Cu": -0.43}, "in_equilibrium_with": ["elemental Hg", "solid GeS₂ from the Materials Project", "solid HgS from the Materials Project", "solid Cu₅Ge₂S₇ (structure by analogy)", "solid HgCr₂S₄ from the Materials Project"]}, "unpaired_electrons": {"+1": 4, "0": 5}, "capture_of_a_carrier": {"charge_before": 0, "captures": "hole", "zero_phonon_line_eV": 0.94, "relaxation_energy_eV": 0.14, "mean_phonon_energy_meV": null, "huang_rhys_factor": null, "classical_barrier_to_nonradiative_capture_eV": null, "emission_peak_if_radiative_eV": 0.8, "emission_width_at_300_K_eV": 0.2}}, "structure": {"cell": {"a": 7.704, "b": 6.544, "c": 6.316}, "sites": [["Cu", "4b", 0.2495, 0.1698, 0], ["Hg", "2a", 0, 0.3448, 0.4947], ["Ge", "2a", 0, 0.6776, 0.0033], ["S", "2a", 0, 0.3432, 0.091], ["S", "2a", 0, 0.7088, 0.6479], ["S", "4b", 0.2297, 0.8446, 0.1382]], "relaxed_in": "r²SCAN", "starting_structure": "a calculated one from the Materials Project"}, "ground_state": {"method": "r²SCAN", "program": "our DFT code", "energy_above_hull_meV_per_atom": 1, "magnetic_order": "none"}, "notes_on_the_results": {"notes": ["Aligned by the mean electrostatic potential, HSE06's valence-band top lies 0.65 eV below r²SCAN's, and its conduction-band bottom 0.16 eV above r²SCAN's, whose gap is 0.38 eV with the supercell's settings. These values leave out spin–orbit coupling, which narrows the ground state's gap by 0.02 eV. Unless it is said below, a deep level stays put while those edges move, so its depth changes by that edge's shift.", "At a charge of +1, with four unpaired electrons and 91% of the atoms' spin on one Cr, it has 4 S at 2.37 to 2.41 Å, where Cu had 4 S at 2.30 Å. At a charge of 0, with five unpaired electrons and 89% of the atoms' spin on one Cr, it has 4 S at 2.39 to 2.42 Å, where Cu had 4 S at 2.30 Å.", "These energies put the crystal 1 meV per atom above its competing phases of other formulas, which is within the functional's error, so it is taken as level with them, which narrows the chemical potentials' range or fixes them.", "At a charge of 0 the defect can capture a hole from the valence-band top, which frees 0.94 eV. The atoms then move, by 2.5 amu^½ Å in mass-weighted distance, and give 0.14 eV to phonons, so the emission peaks at 0.80 eV. Of that relaxation, 0.06 eV is the correction for the cell's size, mostly for the ions' polarisation beyond it. The motion and its forces are only those within the cell. They relax too little within the cell for the phonons' energy to be told from noise, but by a classical estimate the band is 0.20 eV wide at half its height at 300 K. As it came, that energy is 29 meV, for a Huang–Rhys factor of 4.8, which is only for information. The two states' parabolas cross 1.1 eV up, which is the classical barrier to capture without light. Any error in HSE06's gap passes into these energies. This isn't the light of a transition within Cr's own d or f shells, which wasn't calculated. With so little relaxation the barrier can't be told from noise either. In our tests in GaN, this method's emission peaks were 0.15 to 0.9 eV too low.", "With the Fermi level at the valence-band top, the formation energy is 4.68 eV at a charge of −1 and 8.14 eV at −3. By these runs those charges are never stable, and in a larger cell the defect may not keep them.", "At a charge of +3 and +2, where it isn't stable, the last carriers may be the band's own, which only so small a cell holds near the defect. Only the nearest neighbours are listed, so longer bonds may be left out.", "Another form of this crystal is 2 meV per atom lower, so this one may be unstable to a distortion that this supercell can't hold."]}, "run_times": {"this_property": ["Our DFT code, r²SCAN single point (16 atoms, 36 k-points): 14 s on 4 vCPUs (AMD EPYC).", "Our DFT code, HSE06 single point with band energies (16 atoms, 54 k-points, bands at 1 k-point): 3.7 min on 16 vCPUs (AMD EPYC).", "Our DFT code, r²SCAN single point with band energies (16 atoms, 64 k-points, bands at 4 k-points): 24 s on 4 vCPUs (AMD EPYC).", "Our DFT code, r²SCAN DFPT permittivity and Born charges with their ground state (16 atoms, 36 k-points): 5.1 min on 16 vCPUs (AMD EPYC).", "Our DFT code, r²SCAN DFPT Γ-point phonons with their ground state (16 atoms, 36 k-points): 39 min on 16 vCPUs (AMD EPYC).", "pydefect, finite-size charge corrections, 49 runs: 2 to 3 s each on 4 vCPUs, summing to 1.8 min.", "Its runs, timed or not, include those on the perfect crystal, and any on an element, but not those behind its hull of competing phases."]}}